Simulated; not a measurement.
{"formula": "CdInPS", "space_group": "R3m", "property": "point defect", "of": {"defect": "Tb on Cd's site"}, "method": {"name": "r²SCAN+rVV10 supercell at one k-point, searched from several starting structures in PBEsol, corrected for its size, and set against HSE06's band edges, with the 4f electrons of Tb held in the core, as many as Tb³⁺ has", "program": "VASP 6.6.1, with our DFT code for the band edges and the permittivity, and pydefect 0.10.1 for the correction", "known_error": "This sort of defect wasn't checked systematically, but donors' levels deeper than 0.1 eV were 0.4 eV from measured ones on average, and anion vacancies' 0.6 eV; any level at which the 4f shell of Tb gains or loses an electron is missing, and so is any charge that needs one; formation energies were 0.5 eV off for Schottky and Frenkel pairs, nearly all in halides, and a like calculation of neutral oxygen vacancies was 0.8 eV off."}, "notes": ["Charges from +1 to −1 were calculated, in a supercell of 48 atoms whose images lie 11.0 Å apart. There, at one mean-value k-point, away from Γ, VASP relaxed eleven defect structures with PBEsol, and then, with r²SCAN+rVV10, the best at each charge that the defect held. A relaxation stops, often at its first step in the second functional, once it is predicted to gain under 4 meV more in the first or 8 meV in the second, and that gain is counted. One that runs out of steps may have up to 50 meV left. The size correction (after Kumagai and Oba) uses a static permittivity of 10.6 to 10.8 by axis.", "Only the nearest neighbours are listed, so longer bonds may be left out.", "The remaining notes are on the crystal's structure and ground state.", "The gap in r²SCAN+rVV10 is typically 20 to 30% too narrow, by our tests."], "caution": "Some of these results are doubtful; see the notes after them.", "structure": {"cell": {"a": 4.148, "c": 20.371}, "sites": [["Cd", "3a", 0, 0, 0], ["In", "3a", 0, 0, 0.4966], ["P", "3a", 0, 0, 0.1242], ["S", "3a", 0, 0, 0.6208]], "relaxed_in": "r²SCAN+rVV10", "starting_structure": "a calculated one, made by putting other elements into a structure from the Materials Project or the Crystallography Open Database and relaxing it with the learned potential PET-OMat"}, "values": {"host_band_gap_eV": 1.58, "stable_charges": [1, 0], "transition_levels": [{"charges": "+1/0", "above_valence_band_eV": 1.56, "below_conduction_band_eV": 0.01, "kind": "shallow donor"}], "formation_energy_with_fermi_level_at_valence_band_top_eV": {"+1": 0.34, "0": 1.91}, "formation_energy_with_fermi_level_in_mid_gap_eV": 1.13, "growth_for_these_energies": {"favours_the_defect": "most", "chemical_potentials_from_elements_at_0_K_eV": {"Tb": -3.76, "Cd": 0.0}, "in_equilibrium_with": ["the phases into which the crystal would decompose, in its place", "elemental Cd", "solid CdS from the Materials Project", "solid Tb₂S₃ from the Materials Project"]}}, "ground_state": {"method": "r²SCAN+rVV10", "program": "our DFT code", "energy_above_hull_meV_per_atom": 12, "magnetic_order": "none"}, "notes_on_the_results": {"notes": ["Aligned by the mean electrostatic potential, HSE06's valence-band top lies 0.25 eV below r²SCAN+rVV10's, and its conduction-band bottom 0.19 eV above r²SCAN+rVV10's, whose gap is 1.14 eV with the supercell's settings. Unless it is said below, a deep level stays put while those edges move, so its depth changes by that edge's shift.", "The level (+1/0) is shallow: no deeper state of its electron was found by a search that began in PBEsol, and a hydrogen-like model with a calculated band mass of 0.13 free-electron masses binds it by roughly 0.015 eV.", "At a charge of +1, it has 3 S at 2.62 Å and 1 P at 2.70 Å, where Cd had 1 P at 2.53 Å and 3 S at 2.57 Å.", "These energies put the crystal 12 meV per atom above its competing phases of other formulas, which is within the functional's error, so it is taken as level with them, which narrows the chemical potentials' range or fixes them.", "The 4f electrons of Tb are held in the core, so any band edge, level or trapping that they would bring is left out. At a charge of −1 the extra electrons spread widely from each of the search's usual starting structures that settled in PBEsol, whose conduction band lies too low. So four distorted starting structures were relaxed again at a k-point where that band lies 0.53 eV higher. The lowest structure that kept those electrons localised was relaxed in r²SCAN+rVV10 at the usual k-point, and kept them there too.", "With the Fermi level at the valence-band top, the formation energy is 5.15 eV at a charge of −1. By these runs that charge is never stable, and in a larger cell the defect may not keep it."]}, "run_times": {"this_property": ["Our DFT code, r²SCAN single point, 2 runs (4 atoms): 5 s (108 k-points) and 9 s (392 k-points) on 4 vCPUs (AMD EPYC).", "Our DFT code, r²SCAN single point with band energies, 2 runs (4 atoms, 108 k-points): 5 s (bands at 3 k-points) and 8 s (bands at 68 k-points) on 4 vCPUs (AMD EPYC).", "Our DFT code, HSE06 single point (4 atoms, 196 k-points): 12 s on 16 vCPUs (AMD EPYC).", "Our DFT code, r²SCAN single point with band energies (4 atoms, 196 k-points, bands at 4 k-points): 5 s on 4 vCPUs (AMD EPYC 9R45).", "Our DFT code, r²SCAN DFPT Γ-point phonons, permittivity and Born charges with their ground state (4 atoms, 256 k-points, 864-point k-mesh for the density and further k-points of its own for the field's response): 62 s on 4 vCPUs (Intel Xeon 6975P-C).", "pydefect, finite-size charge corrections, 11 runs: 2 to 3 s each on 4 vCPUs (AMD EPYC), summing to 32 s.", "Its runs, timed or not, include those on the perfect crystal, and any on an element, but not those behind its hull of competing phases."]}}